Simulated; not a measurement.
{"material": "amorphous SiO₂/largely crystalline HfO₂ with an oxide layer of 75% W and 25% Yb", "family": "dipole layers between amorphous silica and largely crystalline hafnia", "design": {"dopant": "W", "codopant": "Yb", "share": 25}, "added_cations_1e14_per_cm2": {"W": 5.44, "Yb": 1.81}, "method": "Learned potentials made this structure. NEP89 quenched the two films, and PET-MAD relaxed them, and then, with every mass set to 25 u, melted the middle of the stack at 5000 K, held it at 3200 K for 4.5 ps, cooled it to 1400 K in 9 ps and then to 100 K, and relaxed it. r²SCAN in VASP at 420 eV (PAW, Γ point, dipole correction) then relaxed it for up to 12 steps, towards 0.12 eV/Å. Atoms tagged 0 stayed where the potentials put them, and those tagged 2 moved as one body. A threshold shift is the vacuum step of a blank, which is the same stack with a layer of HfO₂, less this stack's. The learned potential is poor for open 4f shells, so it melted Lu in place of Yb, and only the DFT relaxation tells the two apart. There Yb is trivalent, with its 4f electrons held in the core, so their levels are left out of the gap. Our DFT code has no PAW file of Eu, Gd or Yb with 4f in the core, so VASP calculated these cells. The undoped ones are our DFT code's.", "check_against_measurements": "This method missed its check: for six elements, differences between mean shifts were 0.32 V off, where 0.25 was allowed and predicting no change gives 0.44. That supports a large change's direction, and not its size. The other quantities are unchecked. No measured shift was compared for W. No measured shift was compared for Yb.", "limits": "There is no silicon channel, gate metal or fixed charge, and the layer was put at the interface by hand. The potentials have no explicit long-range electrostatics. PET-MAD's energies favour large dipoles more than r²SCAN's do, so it probably exaggerates differences between layers. The slab's free faces can set its gap. The melt's height is fixed by an assumed volume for each oxide, which the added thickness mostly repeats.", "note": "This is one small glass. Its step scatters from glass to glass by 0.6 to 1.2 V, depending on the layer, so only the mean of many is a prediction. A state's shares are of its weight inside VASP's PAW spheres, and another division would give other shares.", "zero_of_the_shifts": "The blank only adds HfO₂ to HfO₂, which should shift nothing, yet its vacuum step lies 0.26 ± 0.05 V from that of the stack with no layer, for an unknown cause. So the zero of these shifts is unsure by about that much, and those from the blank were mostly more negative than the measured ones. This layer's mean shift is negative from the blank and positive from the stack with no layer, so the calculation doesn't show which way it moves a threshold.", "threshold_shift_of_all_cells_V": {"mean": -0.183, "standard_error": 0.09, "cells": 126, "mean_from_the_stack_with_no_layer": 0.083}, "r2SCAN": {"vacuum_step_hafnia_less_silica_eV": -0.935, "slab_gap_eV": 2.976, "highest_filled_state_shares": {"Si": 0.0, "O": 0.92, "Hf": 0.08, "W": 0.0, "Yb": 0.0}, "lowest_empty_state_shares": {"Si": 0.0, "O": 0.2, "Hf": 0.08, "W": 0.72, "Yb": 0.0}, "threshold_shift_V": -0.609, "largest_force_left_eV_per_angstrom": 0.299, "dopants": {"W": {"effective_coordination_number": 4.48, "oxygen_bond_angstrom": 1.828, "share_of_its_oxygens_on_Si": 0.14, "share_of_its_oxygens_on_Hf": 0.61}, "Yb": {"effective_coordination_number": 5.39, "oxygen_bond_angstrom": 2.229, "share_of_its_oxygens_on_Si": 0.38, "share_of_its_oxygens_on_Hf": 0.38}}, "Si_O_Si_bridges": 44, "oxygens_on_one_Si": 8, "O_O_bonds": 0}, "structure_from_the_learned_potentials": {"cell_angstrom": [10.5, 10.5, 30.0], "elements": "Si O Si Si Si O O O O Si O O Si O O O O O Si O O Si O O Si Si O Si O Si O O O O Si O O Si O Si O O O Si Si O Si Si Si O Si O O O Si O O O O O O O O Si O O O O O Si O O Hf O Hf O O O O O O Hf O O O Hf Hf O Hf O O Hf Hf Hf O O Hf O Hf O O Hf Hf Hf O Hf O O O Hf O O Hf Hf Hf O O O O O O Hf O O Hf O O O O O O O O O O Hf O O Hf Hf O O O O O O O W O W Yb O O O O O O Yb W O O O W O O W O O O O O O W", "tags": "00001001110001000001110011011001110110111000011011000011100110111100100022121212221221212222211121112112212222112212212112211122222111111211111111111111111111111111111111111", "positions_angstrom": [[8.664, 9.329, 6.121], [10.185, 8.838, 6.06], [7.684, 6.596, 5.974], [7.259, 2.282, 8.4], [6.746, 7.971, 11.484], [2.057, 10.131, 6.042], [5.978, 1.662, 7.606], [3.066, 5.567, 11.387], [5.222, 7.38, 11.535], [2.789, 2.362, 8.984], [9.453, 3.037, 5.127], [3.985, 9.291, 7.517], [4.941, 5.082, 6.147], [10.051, 10.196, 9.581], [10.035, 4.465, 7.376], [1.264, 8.725, 8.105], [8.048, 9.364, 7.641], [1.68, 3.224, 8.173], [7.469, 8.053, 8.44], [10.273, 9.332, 16.676], [3.636, 7.353, 9.508], [10.044, 0.189, 13.025], [6.226, 5.941, 5.631], [8.746, 0.332, 5.51], [5.286, 4.304, 9.011], [4.236, 6.396, 10.704], [8.416, 2.32, 7.284], [9.262, 0.924, 10.296], [4.161, 3.174, 9.183], [5.539, 1.998, 6.06], [4.389, 0.881, 5.79], [0.648, 6.126, 12.16], [10.326, 7.562, 10.024], [7.881, 1.343, 9.58], [3.386, 0.126, 6.831], [2.283, 1.924, 10.458], [0.47, 5.025, 9.78], [2.026, 5.938, 5.994], [8.877, 0.421, 11.841], [5.099, 10.384, 11.395], [6.79, 3.7, 8.965], [6.88, 1.986, 5.137], [7.811, 8.13, 5.372], [4.512, 8.522, 8.818], [0.859, 4.606, 8.29], [10.22, 2.225, 10.493], [1.06, 2.319, 11.442], [1.22, 8.806, 6.484], [1.957, 5.193, 12.531], [5.322, 5.324, 10.215], [9.922, 4.499, 5.747], [8.8, 5.603, 5.352], [1.813, 5.718, 7.595], [5.887, 7.891, 8.299], [10.31, 6.121, 10.78], [1.389, 3.679, 12.209], [5.699, 1.317, 11.691], [4.932, 5.23, 7.75], [3.539, 5.602, 5.528], [1.733, 9.268, 10.692], [0.814, 1.142, 12.565], [0.9, 5.006, 5.231], [4.904, 9.709, 9.926], [0.601, 8.93, 9.582], [6.324, 9.451, 12.167], [7.59, 8.099, 10.092], [4.967, 3.49, 5.836], [1.839, 7.519, 5.741], [7.494, 7.336, 12.753], [8.409, 1.913, 5.713], [7.998, 6.759, 7.588], [3.024, 1.074, 8.074], [6.26, 5.314, 23.347], [7.372, 3.564, 23.057], [8.397, 10.112, 16.18], [10.093, 0.062, 22.859], [0.49, 10.229, 19.037], [7.702, 1.815, 24.871], [0.601, 3.904, 18.797], [4.894, 1.811, 24.823], [10.092, 3.557, 22.855], [3.596, 0.061, 24.446], [9.994, 5.815, 16.704], [2.124, 0.06, 23.054], [7.373, 0.066, 23.057], [6.437, 8.227, 14.36], [1.008, 1.811, 23.336], [8.121, 0.967, 17.549], [1.01, 8.811, 23.339], [2.452, 8.812, 24.869], [2.451, 1.814, 24.862], [8.848, 3.561, 24.444], [1.01, 5.31, 23.337], [10.353, 3.571, 20.637], [3.68, 1.88, 20.427], [8.205, 10.154, 20.133], [6.261, 8.815, 23.345], [0.736, 3.358, 16.02], [10.273, 6.976, 20.672], [5.873, 7.22, 19.265], [4.844, 0.064, 22.863], [4.504, 7.04, 20.799], [8.028, 6.138, 15.982], [8.847, 0.064, 24.446], [7.704, 5.312, 24.873], [4.517, 0.095, 20.775], [10.146, 1.812, 24.815], [4.894, 5.313, 24.822], [2.122, 7.061, 23.055], [6.258, 1.814, 23.346], [2.08, 10.051, 14.315], [7.457, 8.917, 17.767], [3.596, 7.06, 24.447], [3.594, 3.561, 24.446], [10.114, 0.234, 20.708], [10.091, 7.06, 22.855], [4.894, 8.811, 24.819], [0.792, 1.816, 21.235], [2.451, 5.311, 24.868], [4.483, 4.074, 15.961], [3.734, 5.232, 20.365], [8.85, 7.062, 24.447], [7.704, 8.818, 24.873], [8.975, 2.113, 20.142], [4.748, 3.532, 20.754], [6.441, 3.589, 19.573], [4.843, 7.062, 22.862], [10.146, 5.309, 24.812], [4.843, 3.562, 22.864], [2.123, 3.563, 23.05], [10.146, 8.807, 24.815], [6.123, 6.415, 15.233], [0.358, 8.828, 21.257], [6.073, 5.469, 21.293], [2.58, 10.142, 17.672], [3.279, 9.73, 15.809], [0.859, 5.362, 21.239], [7.372, 7.065, 23.062], [7.183, 1.595, 19.261], [7.23, 5.488, 19.588], [0.742, 7.526, 18.905], [5.827, 10.363, 19.219], [6.778, 10.186, 14.883], [6.064, 8.802, 21.239], [2.675, 7.778, 12.919], [5.759, 2.135, 17.67], [2.571, 5.347, 13.981], [2.093, 9.326, 12.591], [2.409, 5.431, 17.001], [7.959, 4.784, 12.658], [3.766, 6.131, 15.458], [3.552, 8.799, 20.598], [6.57, 2.506, 14.876], [8.148, 8.072, 15.444], [4.097, 1.13, 15.613], [3.708, 10.2, 12.212], [9.229, 0.489, 14.369], [7.166, 1.236, 13.223], [5.219, 2.48, 16.033], [7.389, 5.4, 17.646], [6.113, 1.635, 21.203], [8.561, 5.11, 14.326], [1.111, 8.964, 17.802], [6.259, 4.832, 12.675], [0.166, 9.212, 12.825], [0.817, 4.649, 17.135], [9.019, 5.12, 20.344], [8.806, 5.579, 11.152], [4.516, 8.371, 15.082], [2.17, 8.065, 16.482], [8.27, 3.045, 12.534], [8.345, 7.511, 20.012], [7.053, 8.804, 19.498]]}, "structure_after_r2SCAN": {"cell_angstrom": [10.5, 10.5, 30.0], "elements": "Si O Si Si Si O O O O Si O O Si O O O O O Si O O Si O O Si Si O Si O Si O O O O Si O O Si O Si O O O Si Si O Si Si Si O Si O O O Si O O O O O O O O Si O O O O O Si O O Hf O Hf O O O O O O Hf O O O Hf Hf O Hf O O Hf Hf Hf O O Hf O Hf O O Hf Hf Hf O Hf O O O Hf O O Hf Hf Hf O O O O O O Hf O O Hf O O O O O O O O O O Hf O O Hf Hf O O O O O O O W O W Yb O O O O O O Yb W O O O W O O W O O O O O O W", "tags": "00001001110001000001110011011001110110111000011011000011100110111100100022121212221221212222211121112112212222112212212112211122222111111211111111111111111111111111111111111", "positions_angstrom": [[8.664, 9.329, 6.121], [10.185, 8.838, 6.06], [7.684, 6.596, 5.974], [7.259, 2.282, 8.4], [6.774, 8.01, 11.471], [2.057, 10.131, 6.042], [5.978, 1.662, 7.606], [3.1, 5.601, 11.447], [5.261, 7.403, 11.526], [2.807, 2.374, 8.969], [9.453, 3.037, 5.127], [3.985, 9.291, 7.517], [4.941, 5.082, 6.147], [10.074, 10.227, 9.534], [10.035, 4.465, 7.376], [1.264, 8.725, 8.105], [8.048, 9.364, 7.641], [1.68, 3.224, 8.173], [7.469, 8.053, 8.44], [10.464, 9.445, 16.556], [3.64, 7.363, 9.529], [10.116, 0.224, 12.988], [6.226, 5.941, 5.631], [8.746, 0.332, 5.51], [5.297, 4.313, 9.011], [4.258, 6.412, 10.726], [8.416, 2.32, 7.284], [9.302, 0.952, 10.265], [4.182, 3.174, 9.159], [5.539, 1.998, 6.06], [4.389, 0.881, 5.79], [0.655, 6.164, 12.158], [10.34, 7.598, 10.026], [7.907, 1.357, 9.574], [3.386, 0.126, 6.831], [2.328, 1.967, 10.454], [0.503, 5.054, 9.779], [2.026, 5.938, 5.994], [8.942, 0.434, 11.808], [5.144, 10.432, 11.347], [6.8, 3.708, 8.953], [6.88, 1.986, 5.137], [7.811, 8.13, 5.372], [4.512, 8.522, 8.818], [0.859, 4.606, 8.29], [10.266, 2.251, 10.464], [1.102, 2.363, 11.425], [1.22, 8.806, 6.484], [1.958, 5.235, 12.56], [5.323, 5.328, 10.219], [9.922, 4.499, 5.747], [8.8, 5.603, 5.352], [1.813, 5.718, 7.595], [5.887, 7.891, 8.299], [10.332, 6.154, 10.769], [1.406, 3.72, 12.204], [5.776, 1.358, 11.62], [4.932, 5.23, 7.75], [3.539, 5.602, 5.528], [1.755, 9.316, 10.673], [0.886, 1.158, 12.518], [0.9, 5.006, 5.231], [4.928, 9.724, 9.9], [0.618, 8.96, 9.577], [6.357, 9.499, 12.129], [7.611, 8.125, 10.079], [4.967, 3.49, 5.836], [1.839, 7.519, 5.741], [7.564, 7.394, 12.723], [8.409, 1.913, 5.713], [7.998, 6.759, 7.588], [3.024, 1.074, 8.074], [6.484, 5.466, 23.188], [7.595, 3.717, 22.898], [8.577, 10.212, 16.097], [10.317, 0.214, 22.7], [0.717, 10.351, 18.913], [7.926, 1.968, 24.712], [0.752, 4.013, 18.644], [5.117, 1.964, 24.664], [10.316, 3.71, 22.696], [3.819, 0.214, 24.287], [10.266, 5.86, 16.444], [2.347, 0.213, 22.895], [7.597, 0.219, 22.898], [6.613, 8.293, 14.354], [1.232, 1.964, 23.177], [8.32, 1.096, 17.438], [1.234, 8.964, 23.18], [2.675, 8.965, 24.71], [2.674, 1.966, 24.703], [9.071, 3.714, 24.285], [1.234, 5.463, 23.178], [10.558, 3.716, 20.506], [3.936, 2.035, 20.262], [8.448, 10.295, 20.005], [6.484, 8.968, 23.186], [1.108, 3.379, 15.896], [10.495, 7.115, 20.55], [6.114, 7.352, 19.133], [5.068, 0.217, 22.704], [4.738, 7.178, 20.652], [8.283, 6.237, 15.88], [9.071, 0.216, 24.287], [7.928, 5.465, 24.714], [4.746, 0.255, 20.629], [10.369, 1.965, 24.656], [5.118, 5.465, 24.663], [2.346, 7.214, 22.896], [6.481, 1.967, 23.187], [2.187, 10.107, 14.297], [7.647, 9.036, 17.631], [3.82, 7.213, 24.288], [3.817, 3.714, 24.287], [10.348, 0.384, 20.569], [10.314, 7.213, 22.696], [5.118, 8.964, 24.66], [1.011, 1.97, 21.086], [2.674, 5.464, 24.709], [4.64, 4.208, 15.792], [3.975, 5.384, 20.222], [9.074, 7.214, 24.288], [7.928, 8.97, 24.714], [9.192, 2.253, 20.023], [4.999, 3.68, 20.6], [6.696, 3.746, 19.441], [5.066, 7.214, 22.703], [10.369, 5.462, 24.653], [5.066, 3.714, 22.705], [2.346, 3.716, 22.892], [10.37, 8.959, 24.656], [6.338, 6.519, 15.246], [0.59, 8.971, 21.117], [6.29, 5.615, 21.149], [2.8, 10.253, 17.54], [3.472, 9.825, 15.718], [1.084, 5.502, 21.09], [7.596, 7.218, 22.904], [7.414, 1.755, 19.127], [7.477, 5.641, 19.476], [0.939, 7.63, 18.779], [6.065, 10.514, 19.084], [6.92, 10.256, 14.841], [6.298, 8.952, 21.101], [2.764, 7.83, 12.871], [5.938, 2.291, 17.563], [2.543, 5.429, 14.02], [2.156, 9.391, 12.57], [2.67, 5.535, 16.976], [7.98, 4.807, 12.609], [3.894, 6.268, 15.363], [3.816, 8.948, 20.406], [6.736, 2.574, 14.77], [8.369, 8.168, 15.351], [4.295, 1.208, 15.47], [3.75, 10.292, 12.162], [9.326, 0.596, 14.317], [7.248, 1.251, 13.161], [5.371, 2.602, 15.919], [7.732, 5.526, 17.564], [6.338, 1.788, 21.058], [8.66, 5.101, 14.254], [1.309, 9.076, 17.681], [6.269, 4.907, 12.683], [0.225, 9.24, 12.836], [1.078, 4.713, 16.98], [9.231, 5.27, 20.283], [8.82, 5.618, 11.102], [4.676, 8.45, 14.978], [2.4, 8.14, 16.389], [8.269, 3.061, 12.412], [8.593, 7.649, 19.852], [7.279, 8.952, 19.385]]}, "run_times": ["melt and quench of 2 cells with the learned potential PET-MAD, 64 runs (173 atoms): 2,274 to 6,916 s each on 4 vCPUs (AMD EPYC, Intel Xeon).", "r²SCAN relaxation in VASP, 128 runs (173 atoms): 1,358 to 14,206 s each on 16 vCPUs (AMD EPYC, Intel Xeon).", "HSE06 single point in VASP, 4 runs (173 atoms): 2,264 to 3,886 s each on 16 vCPUs (AMD EPYC, Intel Xeon)."]}